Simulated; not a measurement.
{"material": "amorphous Ge₁₉S₇₅Se₆", "family": "selector and phase-change alloys", "design": {"base": "S", "second": "Ge", "second_percent": 19, "third": "Se", "third_percent": 6, "fourth": null, "fourth_percent": 0}, "nominal_atomic_percent": {"Ge": 19.0, "S": 75.0, "Se": 6.0}, "method": "One cell of this glass, which learned potentials quenched from the melt and DFT then relaxed. One cell's values scatter about the glass's. The melts were cooled under a load, which was chosen to bring six trial glasses near their measured densities. So fast a quench leaves more disorder than a real glass has, and the composition may really crystallise or unmix. VASP then calculated the cells in r²SCAN+rVV10 at one k-point, without spin. A cell counts as relaxed if no force is over 0.15 eV/Å. A learned potential proposes how the ions follow a strain or a field, and directions in which it slides are pinned. That can leave one cell's modulus a fifth too high. The moduli are Voigt's averages, an upper bound. Neighbours are counted within 0.4 Å of the sum of their covalent radii but not across four-membered rings, and their means are over the atoms. The mean bond length averages each kind of bond's median. The formation energy is from the elements' crystals and molecules, whose runs had their own cutoff and k-meshes, with no correction. The electrons' responses are plain r²SCAN's. The spectrum is of independent electrons on a finer mesh, with the empty bands raised by HSE06's shift. Tauc's line is fitted where α is 100,000 to 400,000 per cm. The index is at 1550 nm, from that spectrum alone. The index leaves out the defects' absorption, below the Tauc gap or under 0.25 eV in r²SCAN. A nearly gapless cell's index can be a fifth from the others'.", "check_against_measurements": {"summary": "Against measurements on chalcogenide films and glasses, this method's mean error, and its root-mean-square error in a change, were: density 3% low and 4% (32 cases, and 1 with no value); Young's modulus 14% low and 20% (32 cases); index 7% high and 11% (18 cases); dielectric constant κ 4% high and 24% (8 cases, and 2 with no value); Tauc gap 22% low and 29% (27 cases). Over amorphous materials of all sorts, they were 1% high and 2% for 50 bond lengths, and 1% high and 13% for 53 coordination numbers. Between like materials the Tauc gap did no better than predicting no change. There were too few cases to judge dielectric constant κ. No formation energy or thermal conductivity was compared.", "properties": {"density": {"bar": "met", "least_change_taken_as_resolved": "10%"}, "Young's modulus": {"bar": "missed, with an error in a change of 20%, against a bar of 13% and 44% for predicting no change", "least_change_taken_as_resolved": "22%"}, "refractive index": {"bar": "missed, with an error in a change of 11%, against a bar of 3.5% and 22% for predicting no change", "least_change_taken_as_resolved": "13%"}, "mean bond length": {"bar": "missed, with an error in a change of 2.7% among films, against a bar of 2% and 22% for predicting no change", "least_change_taken_as_resolved": "4%"}, "mean coordination number": {"bar": "missed, with an error in a change of 13% (15% among films), against a bar of 10% and 69% for predicting no change", "least_change_taken_as_resolved": "17%"}}, "failed": {"Tauc gap, between like materials": "an error in a change of 29%, against a bar of 9% and 24% for predicting no change"}}, "atoms_in_the_cell": {"Ge": 19, "S": 75, "Se": 6}, "density_g_per_cm3": 2.652, "mean_coordination": 2.38, "mean_bond_length_angstrom": 2.19, "formation_energy_ev_per_atom": -0.126, "failures": ["It gave no elastic constants. They came out unstable, which this method's noise can cause."], "structure_from_the_learned_potential": {"cubic_cell_side_angstrom": 13.911, "positions_angstrom": {"Ge": [[10.807, 4.664, 6.837], [2.294, 6.749, 5.396], [0.854, 12.401, 8.518], [7.956, 7.012, 1.679], [5.369, 6.061, 3.7], [4.346, 13.718, 1.399], [12.633, 9.963, 9.324], [9.745, 10.499, 11.423], [3.849, 4.979, 9.468], [1.138, 8.796, 7.205], [6.042, 10.991, 7.066], [0.938, 5.15, 0.304], [7.075, 8.963, 4.475], [8.31, 3.403, 8.383], [3.866, 3.845, 5.972], [2.461, 7.805, 12.848], [4.105, 12.008, 9.967], [12.248, 12.291, 6.372], [13.844, 8.47, 0.824]], "S": [[7.539, 9.144, 2.297], [10.835, 5.207, 1.801], [10.347, 6.762, 7.554], [2.359, 2.779, 11.359], [3.239, 11.221, 11.919], [7.892, 9.478, 10.657], [5.657, 1.355, 2.362], [3.14, 9.058, 0.705], [3.829, 1.708, 6.566], [1.813, 4.583, 5.576], [0.242, 6.555, 1.917], [12.25, 2.753, 4.329], [0.414, 7.949, 5.255], [8.812, 9.902, 5.478], [11.817, 9.075, 1.542], [9.856, 12.553, 10.521], [6.585, 12.416, 3.259], [7.394, 0.255, 2.562], [13.691, 2.148, 1.238], [6.133, 12.861, 10.415], [1.239, 3.103, 9.683], [13.397, 1.744, 13.166], [5.517, 11.795, 1.603], [4.798, 6.73, 10.588], [2.217, 0.851, 5.595], [10.408, 2.372, 3.595], [11.324, 9.039, 10.858], [5.203, 3.924, 4.211], [2.381, 12.901, 12.699], [1.356, 10.987, 6.834], [7.349, 4.318, 12.186], [13.256, 13.799, 7.645], [1.602, 5.113, 9.397], [7.487, 1.084, 12.841], [5.255, 10.111, 5.137], [4.495, 10.331, 8.554], [5.006, 4.951, 7.552], [13.532, 4.929, 12.36], [6.995, 2.925, 13.647], [7.74, 5.49, 9.124], [6.007, 5.941, 1.572], [11.349, 10.841, 0.546], [6.808, 1.801, 8.749], [9.07, 5.308, 12.742], [9.194, 0.218, 13.631], [9.499, 10.549, 13.668], [8.919, 3.622, 6.263], [13.344, 11.725, 4.448], [9.618, 6.237, 9.409], [10.394, 13.322, 5.563], [2.924, 5.705, 13.372], [13.887, 8.158, 8.964], [2.861, 13.247, 4.376], [3.491, 7.239, 3.589], [9.477, 6.046, 3.057], [4.249, 3.023, 10.543], [11.518, 10.468, 7.466], [12.25, 3.352, 12.569], [12.357, 13.004, 3.188], [6.919, 6.836, 5.104], [8.592, 7.183, 13.427], [1.521, 3.251, 1.348], [2.362, 13.73, 2.436], [3.333, 8.132, 10.791], [3.063, 7.677, 7.282], [6.416, 13.152, 6.41], [11.735, 3.415, 8.457], [1.442, 10.052, 1.334], [0.3, 8.205, 12.551], [6.476, 10.001, 12.062], [10.114, 2.59, 9.459], [13.848, 11.514, 10.335], [3.844, 0.343, 13.191], [6.534, 12.037, 12.248], [10.423, 12.503, 3.672]], "Se": [[8.061, 9.819, 7.559], [2.72, 13.705, 9.078], [10.24, 3.097, 1.491], [7.93, 0.165, 7.68], [10.761, 13.828, 12.077], [12.283, 4.88, 5.041]]}}, "structure_relaxed_by_dft": {"cubic_cell_side_angstrom": 13.866, "positions_angstrom": {"Ge": [[10.819, 4.661, 6.836], [2.28, 6.694, 5.386], [0.843, 12.368, 8.465], [7.944, 6.987, 1.689], [5.359, 6.023, 3.682], [4.334, 13.676, 1.431], [12.592, 9.932, 9.293], [9.677, 10.409, 11.39], [3.848, 4.991, 9.456], [1.15, 8.76, 7.186], [6.039, 10.968, 7.04], [0.937, 5.145, 0.262], [7.059, 8.951, 4.453], [8.305, 3.418, 8.389], [3.883, 3.814, 5.98], [2.436, 7.803, 12.793], [4.056, 11.947, 9.945], [12.191, 12.271, 6.325], [13.807, 8.432, 0.889]], "S": [[7.537, 9.131, 2.273], [10.78, 5.172, 1.737], [10.314, 6.777, 7.481], [2.341, 2.741, 11.287], [3.206, 11.187, 11.906], [7.8, 9.384, 10.66], [5.648, 1.331, 2.436], [3.167, 8.998, 0.722], [3.838, 1.683, 6.598], [1.815, 4.519, 5.588], [0.232, 6.475, 1.934], [12.135, 2.643, 4.36], [0.389, 7.886, 5.254], [8.802, 9.882, 5.462], [11.795, 9.138, 1.564], [9.783, 12.462, 10.466], [6.618, 12.351, 3.237], [7.399, 0.23, 2.556], [13.708, 2.08, 1.16], [6.083, 12.819, 10.382], [1.247, 3.099, 9.628], [13.263, 1.757, 13.053], [5.484, 11.742, 1.607], [4.781, 6.777, 10.555], [2.223, 0.828, 5.635], [10.278, 2.374, 3.604], [11.277, 8.976, 10.812], [5.214, 3.884, 4.206], [2.358, 12.902, 12.638], [1.393, 10.95, 6.797], [7.295, 4.317, 12.107], [13.196, 13.79, 7.604], [1.605, 5.125, 9.358], [7.425, 1.081, 12.784], [5.226, 10.076, 5.12], [4.497, 10.271, 8.549], [5.025, 4.949, 7.532], [13.499, 4.955, 12.276], [6.918, 2.911, 13.564], [7.697, 5.519, 9.054], [5.987, 5.925, 1.544], [11.367, 10.857, 0.475], [6.838, 1.779, 8.8], [9.015, 5.279, 12.675], [9.129, 0.212, 13.57], [9.478, 10.561, 13.631], [8.928, 3.607, 6.266], [13.319, 11.705, 4.431], [9.57, 6.289, 9.338], [10.323, 13.261, 5.508], [2.923, 5.684, 13.277], [0.01, 8.135, 8.971], [2.839, 13.195, 4.404], [3.455, 7.166, 3.555], [9.472, 6.022, 3.046], [4.244, 3.01, 10.497], [11.519, 10.399, 7.395], [12.166, 3.43, 12.584], [12.321, 12.96, 3.141], [6.923, 6.812, 5.068], [8.583, 7.162, 13.388], [1.584, 3.191, 1.162], [2.344, 13.715, 2.471], [3.292, 8.152, 10.732], [3.085, 7.648, 7.244], [6.421, 13.132, 6.405], [11.728, 3.548, 8.562], [1.492, 9.976, 1.413], [0.264, 8.21, 12.555], [6.431, 9.968, 12.08], [10.1, 2.672, 9.513], [13.791, 11.5, 10.295], [3.849, 0.35, 13.166], [6.475, 12.011, 12.215], [10.401, 12.464, 3.594]], "Se": [[8.04, 9.783, 7.544], [2.702, 13.672, 9.064], [10.17, 3.047, 1.492], [7.943, 0.148, 7.71], [10.692, 13.758, 12.007], [12.264, 4.792, 4.981]]}}, "run_times": ["melt and quench on a learned NEP in LAMMPS, and an anneal on PET-MAD-S 1.6, 6 runs (100 atoms): 824 to 848 s each on 4 vCPUs (Intel Xeon).", "r²SCAN+rVV10 relaxation in VASP, 6 runs (100 atoms): 386 to 1,359 s each on 16 vCPUs (AMD EPYC, Intel Xeon).", "r²SCAN response to a field in VASP, 4 runs (100 atoms): 1,056 to 2,231 s each on 16 vCPUs (AMD EPYC, Intel Xeon).", "r²SCAN+rVV10 force constants in VASP, 4 runs (100 atoms): 393 to 1,055 s each on 16 vCPUs (AMD EPYC, Intel Xeon).", "r²SCAN+rVV10 elastic constants in VASP, 4 runs (100 atoms): 1,055 to 1,180 s each on 16 vCPUs (AMD EPYC).", "HSE06 levels in VASP, 4 runs (100 atoms): 130 to 198 s each on 16 vCPUs (AMD EPYC, Intel Xeon).", "r²SCAN optical spectrum in VASP, 4 runs (100 atoms): 356 to 1,224 s each on 16 vCPUs (AMD EPYC, Intel Xeon).", "r²SCAN+rVV10 elastic constants in VASP, with no result, 2 runs: 611 to 764 s each on 16 vCPUs (Intel Xeon)."]}